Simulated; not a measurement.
{"formula": "Nd3FeO6", "space_group": "Cmc2_1", "property": "band gap", "method": {"name": "HSE06, without phonons or spin–orbit coupling", "program": "our DFT code", "known_error": "In our tests on 44 magnetic insulators of 3d metals, HSE06 missed the measured gap, mostly an edge of absorption, by 0.7 eV on average, and was usually too wide."}, "notes": ["The least direct gap is taken within one spin.", "HSE06's band edges were sought on its k-mesh, at points where the ground state's bands lie at or near their edges, and where its own levels pointed to a narrower gap. So a place that symmetry doesn't fix is usually taken from those bands, and is only rough.", "Real 4f levels can lie within the gap, and absorb light below it.", "Excitations within a partly filled d shell can absorb light far below this gap.", "Coordinates of k are in the reciprocal axes of the conventional cell.", "The remaining notes are on the crystal's structure and ground state.", "Nd is calculated as trivalent, with its 4f electrons held in the core, so their moment and levels are left out. Its PAW file is pslibrary's, regenerated with an added f projector that was set by agreement with VASP.", "r²SCAN+U can choose the wrong magnetic order, or give one to a crystal that really has none."], "structure": {"cell": {"a": 9.221, "b": 11.562, "c": 5.634}, "sites": [["Nd", "4a", 0, 0.104, 0], ["Nd", "8b", 0.1926, 0.394, 0.0438], ["Fe", "4a", 0, 0.3082, 0.5759], ["O", "4a", 0, 0.2842, 0.2442], ["O", "4a", 0, 0.4586, 0.7152], ["O", "8b", 0.1544, 0.2393, 0.7469], ["O", "8b", 0.1598, 0.0132, 0.2731]], "relaxed_in": "r²SCAN+U (U = 2.5 eV on Fe)", "starting_structure": "a calculated one from the Materials Project"}, "values": {"band_gap_eV": 4.27, "gap_type": "between opposite spins", "valence_top_at": "zone-boundary point k = (0.5, 0.5, 0)", "conduction_bottom_at": "near k = (0, 0, 0.24)", "least_direct_gap_eV": 4.65, "least_direct_gap_at": "zone-boundary point k = (0, 1, 0)", "sizes_of_the_largest_moments_within_atomic_spheres_μB": {"Fe": 3.78, "O": 0.18}}, "ground_state": {"method": "r²SCAN+U", "program": "our DFT code", "energy_above_hull_meV_per_atom": 9, "band_gap_eV": 3.18, "magnetic_order_without_4f_moments": "ferromagnetic"}, "notes_on_the_results": {"notes": ["The valence top is in the majority spin, and the conduction bottom in the other."]}, "run_times": {"this_property": ["Our DFT code, HSE06 single point with band energies (20 atoms, 16 k-points, bands at 2 k-points, spin-polarised): 2.7 min on 16 vCPUs (AMD EPYC)."]}}